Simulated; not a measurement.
{"formula": "LaTaIr", "space_group": "P4/nmm", "property": "Bader charges", "method": {"name": "r²SCAN, with Bader's analysis of the density", "program": "our DFT code", "known_error": "In our tests on over 100 crystals, our DFT code's and VASP's mean charges of an element differed by 0.01 e in the median, and by about 0.3 e at most, in perchlorates, where our DFT code's match a calculation with all the electrons."}, "notes": ["A Bader charge is not an oxidation state: in a salt it's usually smaller, and in an alloy it also counts how the atoms share the space.", "Our own script averages the atoms' charges, and gives any maximum of the density on a bond between two like atoms of a non-metal or metalloid to those atoms.", "Electrons between the atoms, as in an electride, count as an atom's unless the density has a maximum there.", "The values leave out spin–orbit coupling."], "structure": {"origin_choice": 2, "cell": {"a": 4.559, "c": 6.858}, "sites": [["La", "2c", 0.25, 0.25, 0.3734], ["Ta", "2a", 0.75, 0.25, 0], ["Ir", "2c", 0.25, 0.25, 0.8209]], "relaxed_in": "r²SCAN", "starting_structure": "a calculated one from the Alexandria database"}, "values": {"mean_charges_e": {"La": 1.25, "Ta": 1.21, "Ir": -2.46}, "mean_basin_volumes_Å3": {"La": 24.8, "Ta": 15.7, "Ir": 30.7}}, "ground_state": {"method": "r²SCAN", "program": "our DFT code", "energy_above_hull_meV_per_atom": 67, "magnetic_order": "none"}, "run_times": {"this_property": ["Our DFT code, r²SCAN single point with Bader charges (6 atoms, 640 k-points): 33 s on 4 vCPUs (Intel Xeon)."]}}